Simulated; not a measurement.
{"formula": "Ta2VO6", "space_group": "C2/m", "property": "lattice thermal conductivity", "of": {"temperature_K": 600}, "method": {"name": "the phonons' Boltzmann equation with three-phonon, four-phonon and isotope scattering but none by spins, and wave-like tunnelling between branches, on forces from r²SCAN+U", "program": "The DFT code, phono3py 4.13 and FourPhonon 1.3, with our own scripts for the force constants", "known_error": "In our test of r²SCAN near 300 K on 7 crystals with such strongly damped phonons, it was typically a factor of 1.4 from the measured value, and mostly too low. None of those was a metal or a magnet, or held hydrogen."}, "notes": ["Ta and V are ordered here on sites with like surroundings, over which a real sample may mix them at random. The conductivity is the ordered model's. Scattering by disorder is left out, so the disordered alloy's may be several times lower, above all where it mixes unlike masses.", "The conductivity is a mean over directions, for the perfect lattice as it is at 0 K, whether or not that survives to this temperature.", "The force constants were fitted to the forces in 78 randomly displaced supercells, with Born charges found by perturbation theory with PBEsol+U, on the crystal as relaxed in that, with a U of 2.4 eV on V.", "The forces are those of the antiferromagnetic state that was calculated, at 0 K. Heat that the spins carry is left out, and so is their scattering of phonons. That scattering would lower the lattice's part, above all where the spins are disordered. In our test at 300 K, MnF₂, MnO and MnTe, and NiO and Fe₂O₃ with a U, came out at 0.7 to 1.4 times their measured conductivities, but Cr₂O₃ at 3.4 times.", "The strongest bonds set the cubic forces' share, which says little of a loosely held atom.", "The carriers' medians are weighted by the heat that each mode carries, and that of the free path needn't be the product of the other two. These medians follow whichever modes still carry the heat, so more scattering can raise them.", "Branches are counted from the lowest at each wavevector.", "The phonons' mesh has 1,050 wavevectors, and a listed mode's share of the heat is that of all its equivalent wavevectors together. The modes nearest Γ also stand for the longer waves that the mesh misses, so their shares, and those of the lowest frequencies, depend on the mesh.", "Tunnelling between branches is in the conductivity, and is left out of the shares of the heat and of the medians.", "The grains' walls are taken to scatter every phonon. The values by axis within one grain have the bulk crystal's tunnelling.", "The heat capacity and the diffusivity too are the vibrations' alone.", "Wavevectors q are in the reciprocal axes of the conventional cell.", "The values leave out spin–orbit coupling.", "The remaining notes are on the crystal's structure and ground state.", "In our tests on oxides, the gap in r²SCAN with a U missed measured ones by 0.5 eV on average, and was about as often too wide as too narrow.", "r²SCAN+U can choose the wrong magnetic order, or give one to a crystal that really has none."], "caution": "Some of these results are doubtful; see the notes after them.", "values": {"conductivity_W_per_m_K": 2.8, "conductivity_by_axis_W_per_m_K": {"a": 2.8, "b": 3.5, "c": 2.2}, "principal_conductivities_W_per_m_K": [2.1, 2.8, 3.5], "isotopically_pure_conductivity_W_per_m_K": 2.8, "conductivity_in_100_nm_grains_W_per_m_K": 2.3, "conductivity_by_axis_within_one_100_nm_grain_W_per_m_K": {"a": 2.0, "b": 3.2, "c": 1.7}, "frequency_below_which_heat_is_carried_in_100_nm_grains_cm-1": {"50%": 79, "90%": 486}, "percent_of_heat_by_the_lowest_three_branches_in_100_nm_grains": 63, "lattice_thermal_diffusivity_mm2_per_s": 0.93, "isochoric_heat_capacity_MJ_per_m3_K": 3.03, "heat_carriers": {"median_free_path_nm": 9.6, "median_speed_km_per_s": 2.8, "median_lifetime_ps": 3.4, "percent_of_heat_capacity_that_carries_half_the_heat": 1.1}, "frequency_below_which_heat_is_carried_cm-1": {"50%": 63, "90%": 447}, "percent_of_heat_by_frequency_cm-1": {"0 to 100": 67, "100 to 200": 11, "200 to 300": 6, "300 to 400": 5, "400 to 500": 5, "500 to 600": 1, "600 to 700": 3, "over 700": 4}, "percent_of_heat_by_branch": {"1": 21, "2": 29, "3": 20, "4": 1, "5": 2, "6": 2, "7 to 27": 25}, "modes_that_carry_the_most_heat": [{"branch": 1, "at": "q = (1/5, 0, −1/7)", "equivalent_wavevectors": 2, "frequency_cm-1": 19, "speed_km_per_s": 2.3, "lifetime_ps": 140, "percent_of_heat": 4.4}, {"branch": 2, "at": "q = (1/5, 0, −1/7)", "equivalent_wavevectors": 2, "frequency_cm-1": 23, "speed_km_per_s": 3.9, "lifetime_ps": 37, "percent_of_heat": 3.3}, {"branch": 2, "at": "q = (1/5, 0, 0)", "equivalent_wavevectors": 2, "frequency_cm-1": 20, "speed_km_per_s": 3.0, "lifetime_ps": 50, "percent_of_heat": 2.6}, {"branch": 3, "at": "q = (1/5, 0, −1/7)", "equivalent_wavevectors": 2, "frequency_cm-1": 40, "speed_km_per_s": 4.6, "lifetime_ps": 18, "percent_of_heat": 2.2}, {"branch": 3, "at": "q = (1/5, 1/15, −1/7)", "equivalent_wavevectors": 4, "frequency_cm-1": 50, "speed_km_per_s": 4.7, "lifetime_ps": 10, "percent_of_heat": 2.2}, {"branch": 3, "at": "q = (1/5, 0, 0)", "equivalent_wavevectors": 2, "frequency_cm-1": 44, "speed_km_per_s": 5.6, "lifetime_ps": 11, "percent_of_heat": 2.0}, {"branch": 2, "at": "q = (1/5, 1/15, 0)", "equivalent_wavevectors": 4, "frequency_cm-1": 35, "speed_km_per_s": 3.6, "lifetime_ps": 16, "percent_of_heat": 1.9}, {"branch": 3, "at": "q = (0, 0, 1/7)", "equivalent_wavevectors": 2, "frequency_cm-1": 36, "speed_km_per_s": 4.3, "lifetime_ps": 14, "percent_of_heat": 1.5}], "heat_capacity_weighted_anharmonic_linewidth_percent_of_frequency": 6.9, "cubic_forces_at_classical_thermal_displacements_percent_of_harmonic": 21, "four_phonon_percent_of_heat_carrying_phonons_scattering": 13, "tunnelling_percent_of_conductivity": 17}, "structure": {"cell": {"a": 9.879, "b": 3.739, "c": 6.822, "beta": 116.26}, "sites": [["Ta", "4i", 0.1814, 0, 0.6399], ["V", "2a", 0, 0, 0], ["O", "4i", 0.0158, 0, 0.7009], ["O", "4i", 0.3032, 0, 0.4352], ["O", "4i", 0.3497, 0, 0.9013]], "relaxed_in": "r²SCAN+U (U = 1 eV on V)", "starting_structure": "a calculated one from the Open Quantum Materials Database"}, "ground_state": {"method": "r²SCAN+U", "program": "dft", "energy_above_hull_meV_per_atom": 91, "magnetic_order": "antiferromagnetic"}, "notes_on_the_results": {"notes": ["The direction of the lowest principal value lies 4° from the normal to a and b.", "The conductivity would be 14% higher without four-phonon scattering, and unchanged in the relaxation-time approximation.", "Our own correction for the longest sound waves, which phono3py's mesh samples poorly, gives 11% of the conductivity.", "Tunnelling isn't calculated again for the mean values without four-phonon scattering, with one isotope of each element and in grains, but is held at 0.48 W/(m K).", "By the fitted force constants, the lowest optical mode at Γ is 124 cm⁻¹, moving the atoms mostly along b, with 79% of its kinetic energy on V and 16% on Ta; and the lowest mode of the waves that double the cell, at q = (0, 0, 1/2), is 48 cm⁻¹, moving the atoms mostly along b, with 87% of its kinetic energy on Ta and 13% on O.", "At 600 K its phonons are strongly damped. Heat then also shifts their frequencies, which is left out, and can change the value by a third or more.", "A separate calculation of its harmonic spectrum, by frozen waves, found no imaginary mode at its own wavevectors.", "The remaining notes are on the crystal's structure and ground state.", "The crystal lies 91 meV per atom above another structure of this formula, a measured one (COD 1001151) in space group P4_2/mnm."]}, "run_times": {"this_property": ["Drawing of randomly displaced supercells: 2 s on 4 vCPUs (Intel Xeon).", "r²SCAN+U single point, 82 runs (spin-polarised): from 14 s (54 atoms, 2×2×2 k-mesh) to 3.7 min (90 atoms, 24 k-points) on 16 vCPUs, summing to 68 min.", "PBEsol+U single point (18 atoms, 48 k-points, spin-polarised): 14 s on 4 vCPUs (AMD EPYC).", "PBEsol+U single point (18 atoms, 180 k-points, spin-polarised): 10 s on 16 vCPUs (AMD EPYC).", "PBEsol+U relaxation (18 atoms, 48 k-points, spin-polarised, 6 steps): 12 s on 16 vCPUs (AMD EPYC).", "PBEsol+U single point with band energies, 2 runs (18 atoms, 180 k-points, spin-polarised): 18 s (bands at 27 k-points) and 22 s (bands at 104 k-points) on 16 vCPUs (AMD EPYC).", "PBEsol+U DFPT permittivity and Born charges with their ground state (18 atoms, 80 k-points, 160-point k-mesh for the field's response in a reduced basis, spin-polarised): 4.8 min on 16 vCPUs (AMD EPYC).", "phono3py and FourPhonon, phonon Boltzmann transport with three-phonon scattering and randomly sampled four-phonon processes, after a fit of force constants to given forces (9 atoms, 1,050 three-phonon q-points): 5.6 min on 16 vCPUs (AMD EPYC).", "Together these used 21 vCPU-hours."]}}